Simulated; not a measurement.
{"formula": "LiH", "space_group": "Fm-3m", "property": "point defect", "of": {"defect": "interstitial Cu"}, "method": {"name": "DD-RSH-CAM supercell at one k-point, with the atoms held where r²SCAN left them after a search in PBEsol, and corrected for its size", "program": "VASP 6.6.1, with our DFT code for the band gap and the permittivities, and pydefect 0.10.1 for the correction", "known_error": "Only four levels of V to Ni in semiconductors were checked, which were 0.5 eV from measured ones on average and up to 1.2."}, "notes": ["Charges from +3 to −1 were calculated, in a supercell of 96 atoms whose images lie 9.8 Å apart. There, at one mean-value k-point, away from Γ, VASP relaxed eight defect structures with PBEsol, and then, with r²SCAN, the best at each charge that the defect held. A relaxation stops, often at its first step in the second functional, once it is predicted to gain under 4 meV more in the first or 8 meV in the second, and that gain is counted. One that runs out of steps may have up to 50 meV left. The size correction (after Kumagai and Oba) uses a static permittivity of 13.4.", "VASP then ran DD-RSH-CAM on three of the defect's structures and on the perfect cell, with the atoms held. Those are the states that were stable in r²SCAN or might become so, with any other spin that lay lowest in PBEsol but that neither of the two could hold, and the hybrid hasn't tested any other charge. The valence-band top is the perfect cell's highest level, moved by r²SCAN's step from its k-point to the true top, and the gap of 5.1 eV is DD-RSH-CAM's by our DFT code. DD-RSH-CAM's share of exact exchange falls from 100% at short range to 26% at long range, which is the inverse of the crystal's electronic permittivity, and is half way between at 0.4 Å.", "No charge more positive than +3 was calculated, though it may reach one, so a level may be missing. Each charge's spin was chosen at a k-point that splits degenerate levels, and in PBEsol unless another came close there, so a higher one may be the true one. Only its likeliest places were calculated, so a lower one may have been missed. Only the nearest neighbours are listed, so longer bonds may be left out.", "The remaining notes are on the crystal's structure and ground state.", "The gap in r²SCAN is typically 20 to 30% too narrow, by our tests."], "caution": "Some of these results are doubtful; see the notes after them.", "values": {"host_band_gap_eV": 5.09, "stable_charges": null, "transition_levels": [{"charges": "+3/+1", "above_valence_band_eV": null, "below_conduction_band_eV": null}, {"charges": "+1/0", "above_valence_band_eV": null, "below_conduction_band_eV": null}]}, "structure": {"cell": {"a": 4.005}, "sites": [["Li", "4a", 0, 0, 0], ["H", "4b", 0.5, 0.5, 0.5]], "relaxed_in": "r²SCAN", "starting_structure": "a measured one, of the deuterated compound, from the Crystallography Open Database"}, "ground_state": {"method": "r²SCAN", "program": "our DFT code", "energy_above_hull_meV_per_atom": 0, "magnetic_order": "none"}, "notes_on_the_results": {"notes": ["As the Fermi level rises through the gap, the defect's charge seems to go from +3 to +1, then 0. (+3/+1) isn't settled: at a charge of +2, not every starting structure settled in the search for a distortion that traps its electron. Whatever that state's energy, the charges +3 and +1 cross 0.18 eV above the valence-band top and 4.91 eV below the conduction-band bottom. The charge of +1 may not be stable at all, since the state at a charge of +2 may lie lower. (+1/0) is shallow: no deeper state of its electron was found, and a hydrogen-like model with a calculated band mass of 0.32 free-electron masses binds it by roughly 0.024 eV. No negative state was found to be stable in the gap.", "Counting from the valence-band top, the study from r²SCAN's energies, in HSE06's gap of 4.0 eV, has (+1/0) shallow, about 0.024 eV from the conduction-band bottom by a hydrogen-like model.", "At a charge of +1, it has 4 H at 1.62 Å. At a charge of +3, it has 4 H at 1.49 to 1.53 Å, and 4 Li atoms have moved 0.6 to 0.7 Å away from it.", "In DD-RSH-CAM some of the charge is in a band at a charge of 0, so that state is left out.", "Where Cu has a partly filled d or f shell, its levels are less sure, since its structures and spins come from semilocal functionals, and a hybrid too can misplace such a shell. Not every starting structure settled in the search for a distortion that traps an electron at a charge of +3, so a lower state at a charge of +2 may have been missed.", "These further numbers aren't settled. A state at a charge of 0 isn't counted, since some of the charge is in a band. If it is counted, then by DD-RSH-CAM's own states, at +3, +1 and 0, (+1/0) lies 0.51 eV below the conduction-band bottom. The energy of so spread an electron depends on the cell. At its one k-point, the perfect crystal's lowest empty level lies 0.22 eV above the conduction-band bottom, and the electron gains up to 0.50 eV by exchange with itself.", "The remaining notes are on the crystal's structure and ground state.", "Its volume ends 5% smaller than in the measured structure from which it began, which is beyond the usual error."]}, "run_times": {"this_property": ["Our DFT code, r²SCAN DFPT permittivity and Born charges with their ground state (2 atoms, 8×8×8 k-mesh, 12×12×12 k-mesh for the density and further k-points of its own for the field's response): 8 s on 4 vCPUs (AMD EPYC).", "Our DFT code, RPA@r²SCAN dielectric matrix at one q-point with its ground state (2 atoms, 3×3×3 k-mesh, 144 empty bands, 150 eV screening cutoff): 1 s on 4 vCPUs (AMD EPYC).", "Our DFT code, DD-RSH-CAM single point (2 atoms, 7×7×7 k-mesh): 3 s on 16 vCPUs (Intel Xeon).", "Our DFT code, DD-RSH-CAM's screened stand-in single point with band energies (2 atoms, 7×7×7 k-mesh, bands at 1 k-point): 4 s on 16 vCPUs (Intel Xeon).", "Our DFT code, r²SCAN single point (2 atoms, 8×8×8 k-mesh): 3 s on 4 vCPUs (Intel Xeon).", "Our DFT code, HSE06 single point with band energies (2 atoms, 7×7×7 k-mesh, bands at 1 k-point): 3 s on 16 vCPUs (Intel Xeon).", "Our DFT code, r²SCAN single point with band energies (2 atoms, 10×10×10 k-mesh, bands at 4 k-points): 3 s on 4 vCPUs (Intel Xeon).", "Our DFT code, r²SCAN DFPT Γ-point phonons, permittivity and Born charges with their ground state (2 atoms, 8×8×8 k-mesh, 12×12×12 k-mesh for the density and further k-points of its own for the field's response): 8 s on 4 vCPUs (Intel Xeon).", "pydefect, finite-size charge corrections, 11 runs: 2 to 3 s each on 4 vCPUs (Intel Xeon), summing to 23 s.", "Its runs, timed or not, include those on the perfect crystal, and the semilocal search for the defect's structures."]}}